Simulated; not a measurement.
{"formula": "Rb2AgAlAs2", "space_group": "Ibam", "property": "effective masses", "method": {"name": "r²SCAN+rVV10 without spin–orbit coupling or phonons, as the bare bands' conductivity masses, averaged over each edge's carriers at 300 K", "program": "The DFT code and BoltzTraP2 26.3.1", "known_error": "In our tests against HSE06 with spin–orbit coupling, r²SCAN's mean masses were 8% off for the electrons of 12 semiconductors and 13% off for the holes of nine, which were mostly too light."}, "notes": ["A carrier's mass is the harmonic mean over directions.", "The distance to the next band is the least at one k-point, among the states within 0.1 eV of the edge.", "Coordinates of k are in the reciprocal axes of the conventional cell."], "caution": "The crystal's structure or ground state is in some doubt; see the notes after the results.", "values": {"electron_mass_mₑ": 0.16, "electron_masses_by_direction_mₑ": {"along c": 0.14, "along a": 0.18, "along b": 0.18}, "electron_density_of_states_mass_mₑ": 0.16, "effective_density_of_conduction_states_at_300_K_per_cm3": 1.6e+18, "conduction_bottom_at": "Γ", "distance_to_the_next_conduction_band_eV": 0.32, "hole_mass_mₑ": 0.57, "hole_masses_by_direction_mₑ": {"along c": 0.3, "along a": 0.55, "along b": 9.5}, "hole_density_of_states_mass_mₑ": 1.0, "effective_density_of_valence_states_at_300_K_per_cm3": 2.5e+19, "valence_top_at": "zone-boundary point k = (0, 1, 0)", "distance_to_the_next_valence_band_eV": 0.25}, "structure": {"cell": {"a": 6.352, "b": 16.022, "c": 6.258}, "sites": [["Rb", "8j", 0.2173, 0.1749, 0], ["Ag", "4a", 0, 0, 0.25], ["Al", "4b", 0.5, 0, 0.25], ["As", "8j", 0.2111, 0.409, 0]], "relaxed_in": "r²SCAN+rVV10", "starting_structure": "a calculated one from the Alexandria database"}, "ground_state": {"method": "r²SCAN+rVV10", "program": "dft", "energy_above_hull_meV_per_atom": 27, "magnetic_order": "none"}, "notes_on_the_results": {"notes": ["The remaining notes are on the crystal's structure and ground state.", "At its size, the gap in r²SCAN+rVV10 is typically 20 to 40% too narrow, by our tests, and can be under half the real one."]}, "run_times": {"this_property": ["r²SCAN+rVV10 single point with band energies, 6 runs (12 atoms, 32 k-points): from 7 s (bands at 34 k-points) to 38 s (bands at 320 k-points) on 16 vCPUs (Intel Xeon), summing to 2.7 min.", "BoltzTraP2, band interpolation and Boltzmann transport (12 atoms, 5 bands, 669 irreducible k-points): 12 s on 4 vCPUs (AMD EPYC).", "Together these used 44 vCPU-minutes."]}}